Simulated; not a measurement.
{"material": "Ag(001) on ZnO(10−10) (wurtzite structure)", "family": "metal films on oxides and halides", "design": {"metal": "Ag(001)", "substrate": "ZnO(10-10)"}, "interface": "Ag(001) on ZnO(10−10) (wurtzite structure)", "metal_structure": "fcc", "model": "A clean film on a clean face, at 0 K. It is strained to a common cell with at least six of its atoms to a layer, and never to a smaller one or a multiple of that, even where the two lattices match, so it usually meets the face at many different sites. The work of adhesion is the work to part them, or twice the metal's surface energy if that is less. The contact angle follows from it by the Young–Dupré equation.", "method": "r²SCAN+rVV10 with PAW at 450 eV, in the DFT code. The learned potential PET-MAD searched for the face's reconstruction and the film's placing, and DFT relaxed the lowest that it found, with the ceramic's lower half held and the film's outer layers rigid. There is no dipole correction. Each material's crystal and surface energy, and an insulator's band edges, were calculated once beforehand, and aren't among this design's timed runs.", "check_against_measurements": {"summary": "The work of adhesion was compared with published wetting, mostly read at second hand (Harding 1970, Ogino 1973, Li 1992, Gladkikh 2015, and others). Nearly all is of liquid drops, whose works were divided by 0.78, the median ratio of the liquids' measured tensions to the calculated surface energies. On 46 pairs, changes were 0.73 J/m² off, against 0.84 for predicting none, but changes of substrate alone were no better than predicting none, and Fe, Co and Ni on silica came out about 1 J/m² too low. So the least change is supported only for a change of metal. A single contact angle, fitted to all pairs, does better, at 0.60. Pairs that reacted in the laboratory were left out, though some are allowed here, such as Ti on MgO. The angle was not scored, and the height and the barrier are unchecked. Three pairs that were found later, on Y₂O₃ and BaTiO₃, were missed by 0.4 to 0.6 J/m², and leave those figures nearly as they are. Only 16 of the listed crystals were compared, so the rest are unchecked, as are films of Sb, Bi and compounds.", "properties": {"work of adhesion": {"bar": "missed, with an error in a change of 0.73 J/m² where at most 0.45 was allowed, and 73% of signs right where 80% were needed", "least_change_taken_as_resolved": "0.8 J/m²"}}, "failed": {"a work of adhesion's change between two substrates": "an error in a change of 0.68 J/m², against a bar of 0.45 and 0.60 for predicting no change"}}, "warnings": ["A barrier below about 1 eV may be no barrier at all, since r²SCAN's Fermi level stops near its own conduction edge, which lies up to 0.8 eV below HSE06's."], "work_of_adhesion_J_per_m2": 1.23, "work_to_part_J_per_m2": 1.23, "work_to_part_before_sides_relax_J_per_m2": 1.47, "work_to_part_by_PET_MAD_J_per_m2": 0.85, "contact_angle_degrees": 93, "metal_surface_energy_J_per_m2": 1.29, "ceramic_surface_energy_mean_of_both_faces_J_per_m2": 1.3, "first_layer_above_highest_ceramic_atom_angstrom": 2.11, "first_layer_to_nearest_ceramic_atom": {"Ag–Zn": {"least_angstrom": 2.59, "mean_angstrom": 2.82}, "Ag–O": {"least_angstrom": 2.28, "mean_angstrom": 2.75}}, "in_the_top_angstrom_of_a_cell_of_the_bare_face": "2 O and 2 Zn", "area_angstrom2": 100.5, "film_principal_strains": [0.0471, -0.0365], "angle_as_laid_between_film_shortest_in_plane_bond_and_face_shortest_repeat_degrees": 25.8, "k_mesh": [4, 2, 1], "electron_barrier_with_HSE06_edges_eV": 0.28, "ceramic_HSE06_gap_on_its_mesh_eV": 2.56, "barrier_range_over_the_middle_atoms_eV": 0.43, "barrier_definition": "The bulk's HSE06 conduction edge, lined up on the electrostatic potential at the slab's middle atoms, less the slab's r²SCAN+rVV10 Fermi level. The range is the span of those atoms' line-ups. That span is between single sites of a thin, relaxed slab, and isn't the mean's error. In 173 test designs the innermost atoms alone moved the mean by at most about 0.25 eV.", "bulk_HSE06_and_r2SCAN_edges_seconds_on_16_CPUs": 14, "structure_relaxed_by_PET_MAD": {"cell_angstrom": [[6.45, 0.0, 0.0], [0.0, 15.586, 0.0], [0.0, 0.0, 25.878]], "elements": ["Zn", "Zn", "Zn", "Zn", "Zn", "Zn", "O", "O", "O", "O", "O", "O", "Zn", "Zn", "Zn", "Zn", "Zn", "Zn", "O", "O", "O", "O", "O", "O", "Zn", "Zn", "Zn", "Zn", "Zn", "Zn", "O", "O", "O", "O", "O", "O", "Zn", "Zn", "Zn", "Zn", "Zn", "Zn", "O", "O", "O", "O", "O", "O", "Zn", "Zn", "Zn", "Zn", "Zn", "Zn", "O", "O", "O", "O", "O", "O", "Zn", "Zn", "Zn", "Zn", "Zn", "Zn", "O", "O", "O", "O", "O", "O", "Ag", "Ag", "Ag", "Ag", "Ag", "Ag", "Ag", "Ag", "Ag", "Ag", "Ag", "Ag", "Ag", "Ag", "Ag", "Ag", "Ag", "Ag", "Ag", "Ag", "Ag", "Ag", "Ag", "Ag", "Ag", "Ag", "Ag", "Ag", "Ag", "Ag", "Ag", "Ag", "Ag", "Ag", "Ag", "Ag", "Ag", "Ag", "Ag", "Ag", "Ag", "Ag", "Ag", "Ag", "Ag", "Ag", "Ag", "Ag"], "positions_angstrom": [[3.222, 0.166, 5.77], [3.222, 5.362, 5.77], [3.222, 10.558, 5.77], [6.448, 0.166, 5.77], [6.448, 5.362, 5.77], [6.448, 10.558, 5.77], [3.226, 1.986, 5.5], [3.226, 7.181, 5.5], [3.226, 12.377, 5.5], [0.0, 1.986, 5.5], [0.0, 7.181, 5.5], [0.0, 12.377, 5.5], [1.614, 2.583, 6.318], [1.614, 7.779, 6.318], [1.614, 12.974, 6.318], [4.839, 2.583, 6.318], [4.839, 7.779, 6.318], [4.839, 12.974, 6.318], [1.61, 4.55, 6.381], [1.61, 9.746, 6.381], [1.61, 14.941, 6.381], [4.835, 4.55, 6.381], [4.835, 9.746, 6.381], [4.835, 14.941, 6.381], [1.612, 0.002, 8.28], [1.612, 5.197, 8.28], [1.612, 10.393, 8.28], [4.838, 0.002, 8.28], [4.838, 5.197, 8.28], [4.838, 10.393, 8.28], [1.612, 1.973, 8.28], [1.612, 7.169, 8.28], [1.612, 12.364, 8.28], [4.838, 1.973, 8.28], [4.838, 7.169, 8.28], [4.838, 12.364, 8.28], [3.229, 2.592, 9.18], [3.225, 7.799, 9.143], [3.22, 12.997, 9.17], [6.448, 2.587, 9.184], [6.452, 7.799, 9.146], [6.45, 12.998, 9.169], [3.229, 4.572, 9.205], [3.219, 9.771, 9.206], [3.229, 14.972, 9.213], [6.456, 4.568, 9.201], [6.447, 9.772, 9.21], [6.446, 14.974, 9.215], [3.222, 15.596, 11.102], [3.31, 5.172, 11.093], [3.141, 10.394, 11.09], [6.415, 15.601, 11.108], [6.516, 5.169, 11.085], [6.415, 10.387, 11.103], [3.28, 1.994, 11.092], [3.271, 7.153, 11.04], [3.134, 12.366, 11.074], [6.492, 1.998, 11.102], [6.472, 7.148, 11.04], [6.376, 12.363, 11.071], [1.67, 2.677, 11.959], [1.654, 7.794, 11.859], [1.511, 13.025, 11.996], [4.891, 2.627, 12.07], [4.878, 7.891, 11.826], [4.743, 13.005, 11.938], [1.691, 4.634, 12.044], [1.554, 9.721, 12.006], [1.594, 14.954, 11.93], [4.911, 4.568, 12.001], [4.774, 9.797, 11.978], [4.822, 14.966, 12.046], [6.895, 17.785, 14.265], [4.316, 16.515, 14.12], [8.117, 15.27, 14.181], [5.84, 20.407, 14.155], [9.592, 19.042, 14.206], [7.516, 24.358, 14.239], [4.822, 22.986, 14.371], [8.538, 21.702, 14.073], [6.599, 27.045, 14.131], [3.893, 25.644, 14.155], [5.447, 29.56, 14.28], [9.277, 28.233, 14.264], [8.873, 17.16, 16.241], [6.201, 15.878, 16.281], [3.519, 14.602, 16.275], [7.752, 19.766, 16.223], [5.063, 18.468, 16.258], [9.381, 23.67, 16.253], [6.765, 22.357, 16.243], [3.977, 21.042, 16.247], [8.409, 26.28, 16.226], [5.685, 24.992, 16.274], [7.32, 28.887, 16.262], [4.658, 27.576, 16.256], [7.006, 17.827, 18.34], [4.318, 16.528, 18.34], [8.081, 15.229, 18.34], [5.931, 20.424, 18.34], [9.693, 19.126, 18.34], [7.543, 24.321, 18.34], [4.856, 23.022, 18.34], [8.618, 21.723, 18.34], [6.468, 26.919, 18.34], [3.78, 25.62, 18.34], [5.393, 29.517, 18.34], [9.156, 28.218, 18.34], [8.887, 17.177, 20.378], [6.199, 15.878, 20.378], [3.512, 14.58, 20.378], [7.812, 19.775, 20.378], [5.124, 18.476, 20.378], [9.424, 23.672, 20.378], [6.737, 22.373, 20.378], [4.049, 21.074, 20.378], [8.35, 26.269, 20.378], [5.662, 24.97, 20.378], [7.274, 28.867, 20.378], [4.587, 27.568, 20.378]]}, "structure_relaxed_by_DFT": {"cell_angstrom": [[6.45, 0.0, 0.0], [0.0, 15.586, 0.0], [0.0, 0.0, 25.878]], "elements": ["Zn", "Zn", "Zn", "Zn", "Zn", "Zn", "O", "O", "O", "O", "O", "O", "Zn", "Zn", "Zn", "Zn", "Zn", "Zn", "O", "O", "O", "O", "O", "O", "Zn", "Zn", "Zn", "Zn", "Zn", "Zn", "O", "O", "O", "O", "O", "O", "Zn", "Zn", "Zn", "Zn", "Zn", "Zn", "O", "O", "O", "O", "O", "O", "Zn", "Zn", "Zn", "Zn", "Zn", "Zn", "O", "O", "O", "O", "O", "O", "Zn", "Zn", "Zn", "Zn", "Zn", "Zn", "O", "O", "O", "O", "O", "O", "Ag", "Ag", "Ag", "Ag", "Ag", "Ag", "Ag", "Ag", "Ag", "Ag", "Ag", "Ag", "Ag", "Ag", "Ag", "Ag", "Ag", "Ag", "Ag", "Ag", "Ag", "Ag", "Ag", "Ag", "Ag", "Ag", "Ag", "Ag", "Ag", "Ag", "Ag", "Ag", "Ag", "Ag", "Ag", "Ag", "Ag", "Ag", "Ag", "Ag", "Ag", "Ag", "Ag", "Ag", "Ag", "Ag", "Ag", "Ag"], "positions_angstrom": [[3.222, 0.166, 5.77], [3.222, 5.362, 5.77], [3.222, 10.558, 5.77], [6.448, 0.166, 5.77], [6.448, 5.362, 5.77], [6.448, 10.558, 5.77], [3.226, 1.986, 5.5], [3.226, 7.181, 5.5], [3.226, 12.377, 5.5], [0.0, 1.986, 5.5], [0.0, 7.181, 5.5], [0.0, 12.377, 5.5], [1.614, 2.583, 6.318], [1.614, 7.779, 6.318], [1.614, 12.974, 6.318], [4.839, 2.583, 6.318], [4.839, 7.779, 6.318], [4.839, 12.974, 6.318], [1.61, 4.55, 6.381], [1.61, 9.746, 6.381], [1.61, 14.941, 6.381], [4.835, 4.55, 6.381], [4.835, 9.746, 6.381], [4.835, 14.941, 6.381], [1.612, 0.002, 8.28], [1.612, 5.197, 8.28], [1.612, 10.393, 8.28], [4.838, 0.002, 8.28], [4.838, 5.197, 8.28], [4.838, 10.393, 8.28], [1.612, 1.973, 8.28], [1.612, 7.169, 8.28], [1.612, 12.364, 8.28], [4.838, 1.973, 8.28], [4.838, 7.169, 8.28], [4.838, 12.364, 8.28], [3.23, 2.586, 9.19], [3.224, 7.796, 9.148], [3.22, 12.993, 9.177], [6.448, 2.582, 9.19], [6.453, 7.799, 9.15], [6.45, 12.993, 9.178], [3.228, 4.564, 9.181], [3.219, 9.764, 9.18], [3.228, 14.965, 9.19], [6.455, 4.56, 9.173], [6.446, 9.768, 9.189], [6.446, 14.967, 9.19], [3.218, 15.581, 11.096], [3.312, 5.156, 11.085], [3.125, 10.378, 11.081], [6.412, 15.59, 11.096], [6.511, 5.153, 11.068], [6.409, 10.374, 11.101], [3.278, 1.976, 11.083], [3.262, 7.132, 11.021], [3.117, 12.346, 11.06], [6.495, 1.983, 11.089], [6.464, 7.129, 11.023], [6.36, 12.346, 11.061], [1.672, 2.681, 11.934], [1.646, 7.755, 11.866], [1.494, 13.003, 11.986], [4.894, 2.599, 12.067], [4.869, 7.874, 11.792], [4.723, 12.988, 11.924], [1.684, 4.625, 12.007], [1.546, 9.679, 11.965], [1.589, 14.926, 11.9], [4.913, 4.531, 11.964], [4.76, 9.769, 11.936], [4.821, 14.939, 12.0], [6.908, 17.795, 14.229], [4.336, 16.506, 14.118], [8.11, 15.256, 14.157], [5.844, 20.417, 14.135], [9.614, 19.031, 14.18], [7.506, 24.348, 14.218], [4.822, 22.987, 14.337], [8.571, 21.694, 14.068], [6.593, 27.03, 14.11], [3.911, 25.644, 14.133], [5.44, 29.536, 14.253], [9.265, 28.223, 14.23], [8.868, 17.152, 16.176], [6.199, 15.872, 16.213], [3.524, 14.597, 16.209], [7.773, 19.764, 16.17], [5.082, 18.469, 16.198], [9.388, 23.671, 16.186], [6.761, 22.347, 16.17], [3.983, 21.037, 16.187], [8.392, 26.273, 16.169], [5.684, 24.988, 16.215], [7.324, 28.884, 16.198], [4.642, 27.564, 16.189], [7.006, 17.825, 18.22], [4.318, 16.526, 18.22], [8.081, 15.228, 18.22], [5.931, 20.423, 18.22], [9.694, 19.124, 18.22], [7.543, 24.32, 18.22], [4.856, 23.021, 18.22], [8.618, 21.722, 18.22], [6.468, 26.917, 18.22], [3.781, 25.618, 18.22], [5.393, 29.515, 18.22], [9.156, 28.216, 18.22], [8.887, 17.176, 20.258], [6.2, 15.877, 20.258], [3.512, 14.578, 20.258], [7.812, 19.774, 20.258], [5.124, 18.475, 20.258], [9.425, 23.67, 20.258], [6.737, 22.371, 20.258], [4.05, 21.072, 20.258], [8.35, 26.268, 20.258], [5.662, 24.969, 20.258], [7.275, 28.866, 20.258], [4.587, 27.567, 20.258]]}, "run_times": ["search of a film's placings with PET-MAD (120 atoms): 46 s on 16 vCPUs (AMD EPYC).", "r²SCAN+rVV10 relaxation of a slab, 5 runs (48 to 120 atoms): 37 to 345 s each on 16 vCPUs (AMD EPYC, Intel Xeon).", "r²SCAN+rVV10 levels of a slab (120 atoms): 112 s on 16 vCPUs (Intel Xeon)."]}